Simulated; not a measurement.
{"formula": "LiAg3Np2S6", "space_group": "C2/m", "property": "Bader charges", "method": {"name": "r²SCAN, with Bader's analysis of the density", "program": "our DFT code", "known_error": "In our tests on over 100 crystals, our DFT code's and VASP's mean charges of an element differed by 0.01 e in the median, and by about 0.3 e at most, in perchlorates, where our DFT code's match a calculation with all the electrons."}, "notes": ["A Bader charge is not an oxidation state: in a salt it's usually smaller, and in an alloy it also counts how the atoms share the space.", "Our own script averages the atoms' charges, and gives any maximum of the density on a bond between two like atoms of a non-metal or metalloid to those atoms.", "The values leave out spin–orbit coupling.", "The remaining notes are on the crystal's structure and ground state.", "A partly filled 5f shell has several states in r²SCAN, and a calculation can end in one that is up to 0.1 eV per atom above the lowest, with another gap and another ranking of the magnetic orders.", "The ground state's moments on neptunium are the spins alone, without the orbital moments that spin–orbit coupling brings. The real moments on neptunium, and their order, may be quite different, or they may vanish.", "r²SCAN puts the filled 5f levels of neptunium too high and the empty ones too low, so the real gap may be much wider than r²SCAN's.", "The ground state's two gaps alone don't show whether spin–orbit coupling has inverted the bands.", "With spin–orbit coupling a gap in r²SCAN is usually too narrow, unless the bands are inverted, so it needn't be nearer the real one than the gap without.", "r²SCAN can choose the wrong magnetic order, or give one to a crystal that really has none."], "values": {"mean_charges_e": {"Li": 0.91, "Ag": 0.49, "Np": 2.01, "S": -1.07}, "mean_basin_volumes_Å3": {"Li": 4.0, "Ag": 18.9, "Np": 19.0, "S": 25.4}}, "structure": {"cell": {"a": 16.087, "b": 4.063, "c": 7.809, "beta": 100.39}, "sites": [["Li", "2a", 0, 0, 0], ["Ag", "2c", 0, 0, 0.5], ["Ag", "4i", 0.3326, 0, 0.1597], ["Np", "4i", 0.3428, 0, 0.6793], ["S", "4i", 0.168, 0, 0.095], ["S", "4i", 0.1699, 0, 0.563], ["S", "4i", 0.4952, 0, 0.2444]], "relaxed_in": "r²SCAN", "starting_structure": "a calculated one from the Alexandria database"}, "ground_state": {"method": "r²SCAN", "program": "our DFT code", "energy_above_hull_meV_per_atom": 42, "magnetic_order": "antiferromagnetic"}, "run_times": {"this_property": ["Our DFT code, r²SCAN single point with Bader charges (24 atoms, 80 k-points, spin-polarised): 12 min on 16 vCPUs (Intel Xeon)."]}}